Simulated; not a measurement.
{"material": "amorphous SiO₂/largely crystalline HfO₂ with an oxide layer of 50% Sm and 50% Sr", "family": "dipole layers between amorphous silica and largely crystalline hafnia", "design": {"dopant": "Sm", "codopant": "Sr", "share": 50}, "added_cations_1e14_per_cm2": {"Sm": 3.63, "Sr": 3.63}, "method": "Learned potentials made this structure. NEP89 quenched the two films, and PET-MAD relaxed them, and then, with every mass set to 25 u, melted the middle of the stack at 5000 K, held it at 3200 K for 4.5 ps, cooled it to 1400 K in 9 ps and then to 100 K, and relaxed it. r²SCAN in our DFT code at 500 eV (PAW, Γ point, dipole correction) then relaxed it for up to 12 steps, towards 0.12 eV/Å. Atoms tagged 0 stayed where the potentials put them, and those tagged 2 moved as one body. The undoped stacks' and crystalline oxides' values were calculated beforehand in our DFT code, with the same PAW files. A threshold shift is the vacuum step of a blank, which is the same stack with a layer of HfO₂, less this stack's. The learned potential is poor for open 4f shells, so it melted Y in place of Sm, and only the DFT relaxation tells the two apart. There Sm is trivalent, with its 4f electrons held in the core, so their levels are left out of the gap.", "check_against_measurements": "This method missed its check: for six elements, differences between mean shifts were 0.32 V off, where 0.25 was allowed and predicting no change gives 0.44. That supports a large change's direction, and not its size. The other quantities are unchecked. No measured shift was compared for Sm. Measured with Sr alone, in other stacks: the most negative of five caps of unknown dose (Kirsch et al., Applied Physics Letters, 2008), whose shifts were 0.25 to 0.6 V in size (Sivasubramani et al., VLSI Symposium 2007).", "limits": "There is no silicon channel, gate metal or fixed charge, and the layer was put at the interface by hand. The potentials have no explicit long-range electrostatics. PET-MAD's energies favour large dipoles more than r²SCAN's do, so it probably exaggerates differences between layers. The slab's free faces can set its gap. The melt's height is fixed by an assumed volume for each oxide, which the added thickness mostly repeats.", "note": "This is one small glass. Its step scatters from glass to glass by 0.6 to 1.2 V, depending on the layer, so only the mean of many is a prediction. A state's shares are as our DFT code divides it among the atoms, and another division would give other shares.", "caution": "Some of these results are doubtful; see the notes after them.", "zero_of_the_shifts": "The blank only adds HfO₂ to HfO₂, which should shift nothing, yet its vacuum step lies 0.26 ± 0.05 V from that of the stack with no layer, for an unknown cause. So the zero of these shifts is unsure by about that much, and those from the blank were mostly more negative than the measured ones.", "threshold_shift_of_all_cells_V": {"mean": -0.923, "standard_error": 0.067, "cells": 128, "mean_from_the_stack_with_no_layer": -0.659}, "r2SCAN": {"vacuum_step_hafnia_less_silica_eV": -0.377, "slab_gap_eV": 3.21, "highest_filled_state_shares": {"O": 0.93, "Si": 0.0, "Hf": 0.05, "Sr": 0.01, "Sm": 0.01}, "lowest_empty_state_shares": {"O": 0.67, "Si": 0.09, "Hf": 0.03, "Sr": 0.19, "Sm": 0.02}, "threshold_shift_V": -0.793, "largest_force_left_eV_per_angstrom": 0.162, "dopants": {"Sm": {"effective_coordination_number": 6.1, "oxygen_bond_angstrom": 2.356, "share_of_its_oxygens_on_Si": 0.25, "share_of_its_oxygens_on_Hf": 0.75}, "Sr": {"effective_coordination_number": 4.56, "oxygen_bond_angstrom": 2.514, "share_of_its_oxygens_on_Si": 0.33, "share_of_its_oxygens_on_Hf": 0.67}}, "Si_O_Si_bridges": 45, "oxygens_on_one_Si": 6, "O_O_bonds": 0}, "structure_from_the_learned_potentials": {"cell_angstrom": [10.5, 10.5, 29.0], "elements": "O O O O O Si Si O O O O O O O Si O O Si O O O Si Si Si Si O O Si O O O Si O Si O O O O O O O Si O O O Si O Si O O Si Si O O Si O Si O O Si Si O O O Si O Si O O Si O Si Hf Hf Hf Hf Hf O O O O Hf O O Hf O Hf Hf Hf O O O O Hf O Hf O O O O O O O O O O O O O O O Hf Hf O Hf O Hf O O O Hf O Hf O O O O Hf O Hf O Hf Hf Hf O O O O O O O O O Hf Sr Sm O O O Sr Sm Sr Sr O O O O O Sm O Sm O", "tags": "111011110011111000011110100010110000011011011000010000010010110001100001212121212122212122111222111222212211211212212212111122111111212212212211111111111111111111", "positions_angstrom": [[3.388, 7.816, 12.798], [2.357, 7.428, 10.215], [2.154, 4.5, 9.88], [6.349, 4.383, 5.62], [6.843, 9.065, 9.013], [3.171, 6.923, 11.504], [1.798, 4.31, 11.43], [4.685, 6.481, 11.086], [3.03, 7.819, 5.973], [0.044, 4.913, 8.351], [10.427, 0.247, 9.861], [8.071, 3.316, 12.024], [8.043, 10.496, 10.972], [7.029, 5.396, 11.414], [0.178, 9.548, 13.828], [4.617, 9.996, 6.141], [5.6, 1.878, 5.627], [1.66, 4.864, 8.407], [2.139, 3.711, 7.375], [2.355, 5.636, 12.19], [7.063, 7.959, 11.316], [6.71, 3.801, 11.259], [2.497, 8.874, 9.37], [7.954, 4.515, 5.885], [6.243, 6.642, 10.764], [3.749, 8.804, 8.322], [10.024, 2.492, 7.306], [2.183, 3.877, 5.754], [6.567, 3.122, 9.786], [4.959, 3.397, 7.7], [1.424, 0.102, 13.792], [9.522, 3.095, 11.331], [3.728, 3.622, 5.324], [8.817, 10.15, 6.021], [9.662, 0.844, 5.289], [1.021, 2.878, 5.159], [1.15, 9.013, 8.32], [4.339, 1.3, 12.721], [6.438, 6.484, 9.178], [2.187, 6.271, 7.812], [0.172, 4.22, 11.696], [4.138, 2.447, 11.659], [5.723, 0.973, 8.1], [9.264, 8.517, 9.75], [2.727, 9.904, 10.562], [6.803, 7.678, 8.172], [1.872, 5.429, 5.346], [10.202, 9.527, 8.803], [5.679, 7.827, 7.003], [0.532, 7.972, 14.076], [5.149, 3.364, 6.072], [10.038, 2.383, 5.679], [9.385, 9.998, 7.522], [8.171, 4.303, 7.5], [5.798, 0.552, 6.517], [4.256, 2.126, 10.055], [9.48, 3.697, 8.248], [8.848, 3.365, 5.139], [10.005, 1.686, 11.917], [4.233, 8.568, 6.808], [7.801, 9.037, 10.311], [9.288, 3.122, 9.741], [7.244, 10.468, 6.138], [8.555, 5.945, 5.368], [9.135, 7.288, 6.088], [2.637, 3.057, 11.968], [5.379, 2.372, 8.897], [8.223, 7.359, 7.446], [0.26, 7.228, 6.265], [1.817, 6.752, 6.301], [8.934, 8.699, 5.286], [9.653, 0.249, 11.281], [0.991, 1.356, 23.425], [10.308, 4.674, 19.764], [3.586, 3.106, 22.34], [2.78, 6.565, 18.279], [8.834, 6.606, 22.317], [3.84, 3.294, 20.191], [2.47, 4.855, 22.045], [6.289, 6.765, 19.334], [7.714, 4.857, 22.032], [7.846, 3.056, 18.45], [4.957, 3.11, 23.814], [7.399, 10.1, 23.85], [6.251, 1.354, 23.436], [9.033, 10.128, 20.163], [3.587, 6.608, 22.337], [0.158, 1.343, 19.747], [8.832, 10.106, 22.316], [2.143, 3.104, 23.861], [1.099, 3.122, 20.006], [3.718, 6.66, 20.182], [1.646, 9.91, 16.604], [6.251, 4.856, 23.434], [10.201, 3.106, 23.792], [0.996, 4.854, 23.427], [6.893, 1.414, 17.853], [9.044, 3.064, 20.17], [1.782, 3.386, 16.543], [4.996, 1.362, 21.855], [4.996, 8.356, 21.853], [7.4, 6.606, 23.848], [2.142, 6.606, 23.854], [1.83, 1.365, 18.419], [7.716, 8.355, 22.029], [10.243, 1.359, 21.835], [6.831, 4.688, 17.894], [10.384, 4.232, 14.715], [10.244, 8.36, 21.837], [4.294, 0.009, 17.486], [6.429, 9.849, 19.577], [6.253, 8.354, 23.432], [0.371, 4.895, 16.43], [7.399, 3.107, 23.85], [0.995, 8.357, 23.425], [5.502, 7.015, 15.93], [3.584, 10.109, 22.336], [4.955, 10.109, 23.808], [9.997, 9.59, 12.333], [2.141, 10.107, 23.858], [7.93, 10.225, 18.316], [1.336, 8.023, 18.547], [5.138, 8.345, 19.816], [1.061, 10.051, 19.95], [10.202, 6.607, 23.791], [4.955, 6.608, 23.813], [9.354, 6.436, 16.1], [5.083, 8.971, 16.346], [9.559, 4.185, 17.871], [5.359, 4.827, 19.57], [6.445, 3.153, 19.884], [2.637, 3.296, 18.46], [8.832, 3.107, 22.317], [2.498, 9.924, 18.39], [2.468, 1.358, 22.042], [10.244, 4.854, 21.839], [4.0, 5.03, 18.07], [2.47, 8.36, 22.044], [4.994, 4.861, 21.854], [3.794, 9.99, 20.157], [10.199, 10.112, 23.79], [7.715, 1.356, 22.039], [9.202, 8.568, 18.038], [10.257, 8.458, 19.758], [3.586, 6.23, 14.648], [5.125, 1.352, 19.387], [4.258, 2.506, 17.731], [9.43, 1.282, 18.103], [9.716, 9.922, 15.079], [9.567, 6.066, 13.55], [0.232, 8.247, 16.35], [0.287, 1.413, 15.979], [3.757, 1.48, 15.675], [4.4, 9.757, 14.717], [9.475, 6.559, 20.12], [1.855, 6.445, 16.322], [5.296, 3.58, 12.016], [6.963, 9.077, 16.923], [7.382, 6.736, 17.241], [4.003, 8.172, 18.019], [3.211, 9.979, 12.751], [1.356, 5.19, 18.612]]}, "structure_after_r2SCAN": {"cell_angstrom": [10.5, 10.5, 29.0], "elements": "O O O O O Si Si O O O O O O O Si O O Si O O O Si Si Si Si O O Si O O O Si O Si O O O O O O O Si O O O Si O Si O O Si Si O O Si O Si O O Si Si O O O Si O Si O O Si O Si Hf Hf Hf Hf Hf O O O O Hf O O Hf O Hf Hf Hf O O O O Hf O Hf O O O O O O O O O O O O O O O Hf Hf O Hf O Hf O O O Hf O Hf O O O O Hf O Hf O Hf Hf Hf O O O O O O O O O Hf Sr Sm O O O Sr Sm Sr Sr O O O O O Sm O Sm O", "tags": "111011110011111000011110100010110000011011011000010000010010110001100001212121212122212122111222111222212211211212212212111122111111212212212211111111111111111111", "positions_angstrom": [[3.363, 7.931, 12.687], [2.419, 7.427, 10.168], [2.146, 4.502, 9.883], [6.349, 4.383, 5.62], [6.873, 9.036, 9.063], [3.209, 6.931, 11.478], [1.832, 4.32, 11.448], [4.715, 6.437, 11.1], [3.03, 7.819, 5.973], [0.044, 4.913, 8.351], [10.378, 0.274, 9.822], [8.113, 3.244, 12.014], [8.118, 10.364, 11.11], [7.043, 5.302, 11.382], [0.006, 9.564, 13.927], [4.617, 9.996, 6.141], [5.6, 1.878, 5.627], [1.66, 4.864, 8.407], [2.139, 3.711, 7.375], [2.361, 5.673, 12.171], [7.137, 7.839, 11.323], [6.744, 3.7, 11.253], [2.484, 8.878, 9.353], [7.954, 4.515, 5.885], [6.265, 6.562, 10.75], [3.749, 8.804, 8.322], [10.024, 2.492, 7.306], [2.183, 3.877, 5.754], [6.604, 3.05, 9.765], [4.959, 3.397, 7.7], [1.093, 0.268, 14.11], [9.577, 3.059, 11.34], [3.728, 3.622, 5.324], [8.817, 10.15, 6.021], [9.662, 0.844, 5.289], [1.021, 2.878, 5.159], [1.15, 9.013, 8.32], [4.31, 1.133, 12.573], [6.437, 6.463, 9.155], [2.187, 6.271, 7.812], [0.217, 4.17, 11.756], [4.155, 2.383, 11.638], [5.723, 0.973, 8.1], [9.304, 8.485, 9.74], [2.59, 9.971, 10.489], [6.803, 7.678, 8.172], [1.872, 5.429, 5.346], [10.202, 9.527, 8.803], [5.679, 7.827, 7.003], [0.461, 8.022, 14.246], [5.149, 3.364, 6.072], [10.038, 2.383, 5.679], [9.385, 9.998, 7.522], [8.171, 4.303, 7.5], [5.798, 0.552, 6.517], [4.231, 2.159, 10.014], [9.48, 3.697, 8.248], [8.848, 3.365, 5.139], [10.052, 1.645, 11.921], [4.233, 8.568, 6.808], [7.85, 8.959, 10.354], [9.333, 3.121, 9.748], [7.244, 10.468, 6.138], [8.555, 5.945, 5.368], [9.135, 7.288, 6.088], [2.688, 3.067, 11.972], [5.376, 2.367, 8.891], [8.223, 7.359, 7.446], [0.26, 7.228, 6.265], [1.817, 6.752, 6.301], [8.934, 8.699, 5.286], [9.728, 0.196, 11.296], [0.186, 1.3, 23.651], [9.478, 4.647, 19.991], [2.78, 3.05, 22.566], [1.982, 6.516, 18.457], [8.028, 6.55, 22.543], [3.036, 3.262, 20.416], [1.664, 4.798, 22.271], [5.49, 6.674, 19.608], [6.909, 4.801, 22.259], [7.008, 3.054, 18.697], [4.151, 3.054, 24.04], [6.593, 10.044, 24.076], [5.445, 1.298, 23.663], [8.206, 10.071, 20.364], [2.781, 6.552, 22.564], [-0.599, 1.304, 19.985], [8.026, 10.05, 22.542], [1.337, 3.047, 24.088], [0.267, 3.116, 20.23], [2.89, 6.602, 20.395], [0.763, 10.092, 16.916], [5.446, 4.8, 23.66], [9.395, 3.049, 24.018], [0.19, 4.797, 23.653], [6.122, 1.401, 18.094], [8.248, 3.02, 20.376], [0.767, 3.186, 16.89], [4.19, 1.306, 22.081], [4.191, 8.3, 22.08], [6.594, 6.55, 24.074], [1.336, 6.55, 24.08], [1.239, 1.298, 18.941], [6.91, 8.299, 22.256], [9.437, 1.303, 22.062], [5.933, 4.607, 18.097], [9.63, 4.086, 14.93], [9.438, 8.304, 22.063], [3.474, -0.035, 17.723], [5.607, 9.651, 19.566], [5.447, 8.297, 23.658], [-0.421, 4.836, 16.666], [6.594, 3.051, 24.076], [0.189, 8.301, 23.651], [4.801, 7.083, 16.287], [2.779, 10.053, 22.563], [4.15, 10.053, 24.035], [10.294, 9.553, 12.272], [1.335, 10.05, 24.084], [7.181, 10.213, 18.478], [0.519, 7.98, 18.739], [4.307, 8.231, 20.051], [0.225, 9.966, 20.197], [9.396, 6.551, 24.018], [4.15, 6.551, 24.04], [8.662, 6.395, 16.086], [4.459, 9.041, 16.653], [8.643, 4.311, 18.076], [4.533, 4.788, 19.81], [5.655, 3.14, 20.144], [1.828, 3.277, 18.712], [8.027, 3.05, 22.543], [1.69, 9.843, 18.681], [1.662, 1.302, 22.268], [9.438, 4.798, 22.065], [3.164, 4.972, 18.317], [1.665, 8.303, 22.27], [4.188, 4.804, 22.08], [2.993, 9.878, 20.397], [9.394, 10.056, 24.017], [6.909, 1.299, 22.265], [8.386, 8.467, 18.233], [9.423, 8.405, 19.98], [2.768, 6.93, 14.794], [4.267, 1.298, 19.581], [3.397, 2.495, 17.871], [8.716, 1.244, 18.284], [9.217, 9.822, 14.859], [9.07, 5.963, 13.71], [-0.516, 8.259, 16.515], [-0.78, 1.495, 15.951], [2.585, 1.302, 16.012], [3.57, 9.494, 14.997], [8.646, 6.517, 20.348], [1.057, 6.361, 16.529], [5.361, 3.438, 12.027], [6.395, 9.292, 16.865], [6.678, 6.638, 17.475], [3.21, 8.127, 18.222], [2.825, 10.069, 12.76], [0.515, 5.173, 18.81]]}, "notes_on_the_results": {"known_limit": "Where our DFT code holds a lanthanide's 4f shell in the core, it uses pslibrary's PAW files with an added f projector. That projector was set by agreement with VASP, so a repeat in VASP isn't wholly independent. "}, "run_times": ["melt and quench of 2 cells with the learned potential PET-MAD, 64 runs (162 atoms): 2,085 to 5,682 s each on 4 vCPUs (AMD EPYC, Intel Xeon).", "r²SCAN relaxation in our DFT code, 128 runs (162 atoms): 158 to 825 s each on 16 vCPUs (AMD EPYC, Intel Xeon).", "HSE06 single point in our DFT code, 4 runs (162 atoms): 717 to 1,024 s each on 16 vCPUs (Intel Xeon)."]}